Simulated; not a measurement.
{"what": "the Si 2p XPS line at a defect", "defect": "interstitial H", "place": "8.3 Å into the Si₀.₇₅Ge₀.₂₅ from interface 1, the (001) interface of Si₀.₇₅Ge₀.₂₅ under Si", "stack": "Si₀.₇₅Ge₀.₂₅ on Si(001)", "series": ["XPS lines: interstitial H in a stack of Si₀.₇₅Ge₀.₂₅ on Si(001), by its depth at interface 1, the (001) interface of Si₀.₇₅Ge₀.₂₅ under Si", "XPS lines: interstitial H beside site 66 in a stack of Si₀.₇₅Ge₀.₂₅ on Si(001), and in stacks of the same bonding, by the lattice in the plane", "XPS lines: interstitial H beside site 66 in a stack of Si₀.₇₅Ge₀.₂₅ on Si(001), and in stacks of the same bonding, by the alloy's share of Ge"], "model": "The clean cell has 240 atoms and is 12.2 × 12.2 Å in the plane. It repeats 17 Å of Si₀.₇₅Ge₀.₂₅ and 16 Å of Si, with no vacuum. The cell is a coherent (001) superlattice of 17 Å of Si₀.₇₅Ge₀.₂₅ and 16 Å of Si, with Si's r²SCAN lattice constant in the plane (a = 5.444 Å). The Si₀.₇₅Ge₀.₂₅ is compressed by 0.9%. The alloy is quasi-random, with nearly its mean composition in each plane, and its band edges are those of a small cell that was chosen to match larger random ones'. It was built from the ideal lattices, and r²SCAN relaxed its atoms and, with the alloy ordered, its period.", "method": "XPS binding energies by ΔSCF in VASP 6.6.1, with plane waves to 420 eV and PAW potentials, in the screened hybrid HSE06, the meta-GGA r²SCAN and the GGA PBEsol, each self-consistent. A binding energy is the total energy with one core electron taken from one atom, less the ground state's, with the atoms held. The valence electrons relax about the hole. The hole is spherical and has no spin, and the other core electrons are frozen, so there are no multiplets, spin–orbit splittings, satellites or widths. The structures were relaxed beforehand in our DFT code's HSE06. The runs have the one k-point (¼, ¼, ¼). The electron leaves the cell, and the hole's periodic images are removed by this study's own solution of Komsa and Pasquarello's model, with the layers' calculated optical permittivities. That leaves a lone hole at its nearest interface, with the thick layer on each side going on for ever, and with any layer of under 8.5 Å between them as it is. No layer has free carriers. The defect has the lowest form that a search found near its site, from starts that were built by rule or proposed by learned potentials. It's named as it was built, and its bonds show what it became. Only a few of the added and near atoms have a hole. Most near ones were picked for a bond to an added atom or for the largest change of their potential in our DFT code, so they aren't typical. Each charge has the spin that a search for lower electronic states found in our DFT code, and keeps it with the hole. Of the charges that stayed at the defect, those given are up to three that HSE06 has lowest as the Fermi level crosses the gap of Si₀.₇₅Ge₀.₂₅, with the one at its top, and the neutral one of a bare O vacancy. None under −4 was tried, and those over +4 only for some impurities and added protons. The defect's own images are removed by that model too, with static permittivities, and its cell is lined up with the clean stack at the far atoms. The PAW files are Ge_d_GW, H and Si_GW. VASP's warning from BRMIX comes once, as a charged cell's run starts from neutral atoms' densities, and is harmless there. Where mixing didn't settle, a run went on by direct minimisation, and any error from FEXCP is that first try's.", "known_errors": "Against measurements, this study's HSE06 values (r²SCAN's at metals) were off on average by 0.32 eV (28.4%) in 55 shifts of atoms at interfaces or defects (with the right sign in 50 of the 51 of 0.3 eV or more), 0.33 eV (12.1%) in 16 shifts between layers (with the right sign in 16 of the 16 of 0.3 eV or more) and 0.42 eV (42% of a typical shift of 1 eV) in 38 lines counted from another element's or from a metal's Fermi level. Our marks are 25% with nine right signs in ten for each of the first two groups, and 0.5 eV for the third. By those, the first misses. Without GeO₂'s values, whose miss led us to change Ge's PAW file, the first group was 0.29 eV (26.6%) off, and the first misses. 49 more measured values have no calculated one. A measured peak's assignment to a bonding is itself often inferred, and some were measured on another shell, as Ga's and Ge's 3d. Of the shifts in the first two groups, Si's 36 were 0.20 eV (10.8%) off. As a test of the frozen core, HSE06's shifts between gas molecules were set against all-electron ΔSCF in PySCF: Si 2p was, on average over 5 shifts, 0.26 eV (12%) too large. In r²SCAN, a cell of twice the area moved six shifts in three clean stacks by up to 0.04 eV (4% of a shift of 1 eV), and a 4 × 4 mesh of k-points by up to 0.01. A shift between two layers includes this model's interface dipole. Its error can only be judged from the band offsets, which have the functional's own error too. In our DFT code's HSE06 its barrier for holes from Si₀.₇₅Ge₀.₂₅ into Si, as a mean over its interfaces, is 0.04 eV (21%) over the median of 4 laboratories' measurements. Over this study's defects the size checks average 0.02, 0.03 and 0.07 eV at charges 0, ±1 and ±2 (about 9, 3 and 6% of the initial-state changes), though far-reaching forms have none. At ±3 and ±4, where few have one, the correction for the defect's images averages 0.4 eV (25%). No higher charge has one, so those are the least sure. ", "notes": ["No value is given where the hole pulls an empty level under the filled ones, and draws electrons into it, which sudden photoemission need not do. That is so in HSE06, r²SCAN and PBEsol for Si66 in charge +1 and Si56 in charge +1."], "conventions": "A shift is positive where the binding energy is higher, and counts from a layer's mean line in the clean stack: Si 2p from that of the Si₀.₇₅Ge₀.₂₅. A mean line is that of the layer's regular inner atoms, with their mean initial state and the mean screening of up to three of them. A shift's initial-state part is that of the core's Kohn–Sham level in the ground state, and its final-state part is the rest, which comes from how the hole is screened. Each binding energy is calculated as a difference from the same line in a gas, and put on an absolute scale by the measured Si 2p at 107.3 eV in SiH₄ (as given in Ozaki, arXiv:1607.05544, 2016). A shift uses no measured value. The valence edge of Si₀.₇₅Ge₀.₂₅ is its bulk's, at the layer's middle in the clean stack, in each functional's own bands, and a crystal's includes spin–orbit coupling. Its distance from this cell's last filled level is our DFT code's, with r²SCAN's for PBEsol. A measurement from the Fermi level is higher by that level's height over the edge. An IAO charge is an atom's charge in our DFT code's intrinsic atomic orbitals, in HSE06, without the hole. Atoms keep their numbers in the clean stack. A depth counts from the plane that divides two layers, which an interface's own atoms can lie on either side of. Interface 1 is the (001) interface of Si₀.₇₅Ge₀.₂₅ under Si. Interface 2 is the (001) interface of Si under Si₀.₇₅Ge₀.₂₅. Added atoms follow the last. A change is an atom's binding energy with the defect, less its own in the clean stack. Places in Å count from the defect's centre, with z across the layers. A size check is what a cell of twice the area, relaxed again, would add to a line's initial-state part, going by the potential at that atom in our DFT code's HSE06. The values don't include it.", "mean_lines_of_the_clean_stack": [{"line": "Si 2p", "layer": "Si₀.₇₅Ge₀.₂₅", "inner_atoms": 60, "of_which_a_hole_counts_in_the_mean": 1, "shift_eV": "the zero", "Si 2p binding energy from the valence edge of Si₀.₇₅Ge₀.₂₅, eV": {"HSE06": 99.37, "r²SCAN": 99.5, "PBEsol": 99.82}, "standard_deviation_of_their_initial_state_shifts_in_PBEsol_eV": 0.05, "slope_of_the_layer's_initial_state_shifts_along_z_in_PBEsol_eV_per_nm": 0.0, "part of the line that is screening by the other layers, in the continuum model, eV": 0.0}, {"line": "Si 2p", "layer": "Si", "inner_atoms": 80, "of_which_a_hole_counts_in_the_mean": 1, "shift_eV": {"HSE06": 0.0, "r²SCAN": 0.0, "PBEsol": 0.0}, "Si 2p binding energy from the valence edge of Si₀.₇₅Ge₀.₂₅, eV": {"HSE06": 99.37, "r²SCAN": 99.5, "PBEsol": 99.81}, "standard_deviation_of_their_initial_state_shifts_in_PBEsol_eV": 0.0, "slope_of_the_layer's_initial_state_shifts_along_z_in_PBEsol_eV_per_nm": 0.0, "part of the line that is screening by the other layers, in the continuum model, eV": 0.0}], "the_same_atoms_in_the_clean_stack": [{"atom": "Si66", "place": "7.6 Å into the Si₀.₇₅Ge₀.₂₅ from interface 1", "bonds_angstrom": {"Si54": 2.351, "Si77": 2.354, "Si56": 2.358, "Ge73": 2.388}, "iao_charge": 0.02, "Si 2p shift, eV": {"HSE06": 0.0, "r²SCAN": 0.0, "PBEsol": 0.01}, "parts_of_PBEsol's_shift_eV": {"initial_state": 0.01, "final_state": 0.0}}, {"atom": "Si62", "place": "7.6 Å into the Si₀.₇₅Ge₀.₂₅ from interface 1", "bonds_angstrom": {"Si57": 2.353, "Si52": 2.354, "Si77": 2.354, "Ge72": 2.389}, "iao_charge": 0.02, "Si 2p shift, eV": {"HSE06": 0.01, "r²SCAN": 0.01, "PBEsol": 0.01}, "parts_of_PBEsol's_shift_eV": {"initial_state": 0.01, "final_state": 0.0}}, {"atom": "Si56", "place": "7.6 Å into the Si₀.₇₅Ge₀.₂₅ from interface 2", "bonds_angstrom": {"Si41": 2.345, "Si61": 2.356, "Si46": 2.358, "Si66": 2.358}, "iao_charge": 0.0, "Si 2p shift, eV": {"HSE06": -0.02, "r²SCAN": -0.02, "PBEsol": -0.02}, "parts_of_PBEsol's_shift_eV": {"initial_state": -0.05, "final_state": 0.03}}], "with_the_defect": [{"charge": "+1", "net_spin_moment_mu_B": 0, "Fermi levels at which our DFT code's HSE06 has it lowest of the charges that stayed at the defect, in eV over the valence edge of Si₀.₇₅Ge₀.₂₅ where that layer comes nearest, in a gap of 0.91 eV": [0.0, 0.46], "place": "8.3 Å into the Si₀.₇₅Ge₀.₂₅ from interface 1", "new_bonds_angstrom": {"Si56–H241": 1.59, "Si66–H241": 1.59}, "broken_bonds_angstrom": {"Si56–Si66": 3.17}, "atoms_with_a_hole": [{"atom": "Si66", "which": "bonded to the added H", "place": "7.4 Å into the Si₀.₇₅Ge₀.₂₅ from interface 1", "bonds_angstrom": {"H241": 1.591, "Si54": 2.331, "Si77": 2.332, "Ge73": 2.369}, "iao_charge": 0.24, "size_check_eV": 0.0}, {"atom": "Si62", "which": "4.1 Å from the defect's centre", "place": "7.6 Å into the Si₀.₇₅Ge₀.₂₅ from interface 1", "bonds_angstrom": {"Si57": 2.347, "Si52": 2.354, "Si77": 2.354, "Ge72": 2.391}, "iao_charge": 0.02, "Si 2p shift, eV": {"HSE06": 0.29, "r²SCAN": 0.27, "PBEsol": 0.24}, "parts_of_PBEsol's_shift_eV": {"initial_state": 0.25, "final_state": -0.01}, "change_eV": {"HSE06": 0.28, "r²SCAN": 0.27, "PBEsol": 0.23}, "parts_of_PBEsol's_change_eV": {"initial_state": 0.24, "final_state": -0.01}, "size_check_eV": 0.01}, {"atom": "Si56", "which": "bonded to the added H", "place": "7.4 Å into the Si₀.₇₅Ge₀.₂₅ from interface 2", "bonds_angstrom": {"H241": 1.592, "Si41": 2.323, "Si61": 2.336, "Si46": 2.339}, "iao_charge": 0.22, "size_check_eV": 0.0}], "near_atoms_angstrom": {"H241": [0.0, 0.0, 0.0], "Si66": [1.18, 0.58, 0.89], "Si56": [-1.26, -0.26, -0.94], "Ge73": [1.57, -1.4, 2.13], "Si46": [-0.36, -2.01, -2.2], "Si61": [-2.85, -0.78, 0.69], "Si54": [2.77, 1.09, -0.74], "Si41": [-1.61, 1.72, -2.1], "Si77": [0.26, 2.33, 2.12], "Ge53": [0.26, -3.77, -0.72], "Si63": [2.11, -3.2, 0.67], "Si43": [3.28, -0.75, -2.11], "Si76": [-2.22, -2.58, 2.05], "Ge86": [-0.39, -1.97, 3.46], "Si33": [1.48, -1.37, -3.51], "Si71": [-3.35, 1.09, 2.04], "Si47": [2.1, 2.89, -2.07], "Si62": [-0.34, 4.08, 0.66]}, "PBEsol's initial-state changes of the near atoms' lines, with no hole, eV": {"Si66 2p": 0.84, "Si56 2p": 0.85, "Ge73 2p": 0.32, "Si46 2p": 0.29, "Si61 2p": 0.31, "Si54 2p": 0.32, "Si41 2p": 0.31, "Si77 2p": 0.32, "Ge53 2p": 0.24, "Si63 2p": 0.26, "Si43 2p": 0.26, "Si76 2p": 0.26, "Ge86 2p": 0.26, "Si33 2p": 0.26, "Si71 2p": 0.25, "Si47 2p": 0.25}}, {"charge": "−1", "net_spin_moment_mu_B": 0, "Fermi levels at which our DFT code's HSE06 has it lowest of the charges that stayed at the defect, in eV over the valence edge of Si₀.₇₅Ge₀.₂₅ where that layer comes nearest, in a gap of 0.91 eV": [0.46, 0.91], "place": "7.8 Å into the Si₀.₇₅Ge₀.₂₅ from interface 2", "new_bonds_angstrom": {"Si62–H241": 1.68}, "atoms_with_a_hole": [{"atom": "Si66", "which": "2.4 Å from the defect's centre", "place": "7.6 Å into the Si₀.₇₅Ge₀.₂₅ from interface 1", "bonds_angstrom": {"Si54": 2.347, "Si77": 2.347, "Si56": 2.355, "Ge73": 2.393}, "iao_charge": 0.05, "Si 2p shift, eV": {"HSE06": -0.33, "r²SCAN": -0.32, "PBEsol": -0.28}, "parts_of_PBEsol's_shift_eV": {"initial_state": -0.27, "final_state": -0.01}, "change_eV": {"HSE06": -0.33, "r²SCAN": -0.33, "PBEsol": -0.28}, "parts_of_PBEsol's_change_eV": {"initial_state": -0.28, "final_state": 0.0}, "size_check_eV": 0.01}, {"atom": "Si62", "which": "bonded to the added H", "place": "7.8 Å into the Si₀.₇₅Ge₀.₂₅ from interface 1", "bonds_angstrom": {"H241": 1.677, "Si57": 2.33, "Si52": 2.334, "Si77": 2.339, "Ge72": 2.569}, "iao_charge": 0.09, "Si 2p shift, eV": {"HSE06": -0.41, "r²SCAN": -0.41, "PBEsol": -0.37}, "parts_of_PBEsol's_shift_eV": {"initial_state": -0.4, "final_state": 0.03}, "change_eV": {"HSE06": -0.42, "r²SCAN": -0.41, "PBEsol": -0.38}, "parts_of_PBEsol's_change_eV": {"initial_state": -0.41, "final_state": 0.03}, "size_check_eV": -0.01}, {"atom": "Si56", "which": "2.8 Å from the defect's centre", "place": "7.6 Å into the Si₀.₇₅Ge₀.₂₅ from interface 2", "bonds_angstrom": {"Si41": 2.344, "Si61": 2.352, "Si66": 2.355, "Si46": 2.356}, "iao_charge": 0.01, "Si 2p shift, eV": {"HSE06": -0.3, "r²SCAN": -0.3, "PBEsol": -0.26}, "parts_of_PBEsol's_shift_eV": {"initial_state": -0.28, "final_state": 0.02}, "change_eV": {"HSE06": -0.29, "r²SCAN": -0.28, "PBEsol": -0.23}, "parts_of_PBEsol's_change_eV": {"initial_state": -0.23, "final_state": 0.0}, "size_check_eV": 0.01}], "near_atoms_angstrom": {"H241": [0.0, 0.0, 0.0], "Si62": [-0.42, 1.31, 0.96], "Si66": [0.69, -1.96, 1.18], "Si41": [-1.75, -0.77, -1.51], "Si47": [1.93, 0.43, -1.54], "Si57": [1.35, 2.26, -0.22], "Si52": [-2.42, 1.06, -0.22], "Si77": [0.1, -0.23, 2.64], "Si56": [-1.13, -2.6, -0.18], "Si54": [2.51, -1.39, -0.18], "Ge37": [0.09, -0.2, -2.92], "Ge72": [-1.07, 3.27, 2.49], "Si69": [-4.19, 0.44, 1.2], "Si67": [3.14, 2.83, 1.17], "Si81": [-1.74, -0.78, 3.98], "Si87": [1.92, 0.43, 3.97], "Si50": [-2.98, 2.87, -1.59]}, "PBEsol's initial-state changes of the near atoms' lines, with no hole, eV": {"Si62 2p": -0.41, "Si66 2p": -0.28, "Si41 2p": -0.26, "Si47 2p": -0.26, "Si57 2p": -0.35, "Si52 2p": -0.37, "Si77 2p": -0.39, "Si56 2p": -0.23, "Si54 2p": -0.22, "Ge37 2p": -0.21, "Ge72 2p": -0.55, "Si69 2p": -0.19, "Si67 2p": -0.2, "Si81 2p": -0.22, "Si87 2p": -0.22, "Si50 2p": -0.2}}], "agreement_of_the_functionals_on_the_changes": {"margin": 0.1, "all methods": {"on_each_atom's_sign": {"agree": 4, "disagree": 0}, "on_each_pair's_order": {"agree": 4, "disagree": 0, "too_close_to_tell": 2}}, "r²SCAN against HSE06": {"on_each_atom's_sign": {"agree": 4, "disagree": 0}, "on_each_pair's_order": {"agree": 4, "disagree": 0, "too_close_to_tell": 2}, "mean_difference": 0.0025, "mean_absolute_difference_as_percent_of_the_mean_size": 2.3, "mean_absolute_difference_in_changes_between_atoms_as_percent_of_their_mean_size": 3.3}, "PBEsol against HSE06": {"on_each_atom's_sign": {"agree": 4, "disagree": 0}, "on_each_pair's_order": {"agree": 4, "disagree": 0, "too_close_to_tell": 2}, "mean_difference": 0.025, "mean_absolute_difference_as_percent_of_the_mean_size": 15.2, "mean_absolute_difference_in_changes_between_atoms_as_percent_of_their_mean_size": 15.9}}, "median minutes for one hole on 32 CPUs, with each functional starting from the last one's orbitals": {"PBEsol": 4.2, "r²SCAN": 7.0, "HSE06": 26.9}, "run_times": ["single points of the ground state in VASP, in PBEsol, then r²SCAN, then HSE06, 3 runs (240 to 241 atoms): 3,167 to 3,463 s each on 32 vCPUs (AMD EPYC).", "single points with a core hole in VASP, in PBEsol, then r²SCAN, then HSE06, 11 runs (240 to 241 atoms): 1,718 to 3,141 s each on 32 vCPUs (AMD EPYC, Intel Xeon)."]}